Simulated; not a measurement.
{"formula": "NaWO2(PO4)", "space_group": "P2_1/c", "property": "electric field gradients and quadrupole couplings", "method": {"name": "r²SCAN", "program": "dft", "known_error": "In our tests on 74 crystals, 83 quadrupole couplings of various elements lay typically 10% from the measured ones, and within 25% four times in five, though small ones can be far off."}, "notes": ["The gradients are for atoms at rest. Vzz is the tensor's principal value of largest size. A coupling is the size of eQVzz/h, for the isotope's tabulated quadrupole moment Q (Stone, IAEA, INDC(NDS)-0833, 2021). A site's number counts its element's sites in the structure's order.", "Spin–orbit coupling is left out, which can move the gradients at and beside W. In our tests it moved some heavy elements' by next to nothing, and Bi's in Bi₂Se₃ by over half.", "We haven't compared a gradient at W1 and W2 with measurement, so the known error doesn't cover it.", "The remaining notes are on the crystal's structure and ground state.", "In a wide-gap oxide of Ti, V, Nb, Ta, Mo or W, the gap in r²SCAN is typically 0 to 15% below the measured edge of absorption, by our tests."], "structure": {"cell": {"a": 6.352, "b": 11.953, "c": 13.501, "beta": 116.64}, "sites": [["Na", "4e", 0.0759, 0.2075, 0.1197], ["Na", "4e", 0.3858, 0.6808, 0.8512], ["W", "4e", 0.142, 0.1027, 0.8869], ["W", "4e", 0.384, 0.605, 0.1314], ["P", "4e", 0.1849, 0.1133, 0.4359], ["P", "4e", 0.3656, 0.5415, 0.6227], ["O", "4e", 0.0208, 0.1672, 0.757], ["O", "4e", 0.0746, 0.5772, 0.1267], ["O", "4e", 0.0974, 0.5381, 0.3577], ["O", "4e", 0.147, 0.6174, 0.5904], ["O", "4e", 0.2078, 0.2369, 0.4687], ["O", "4e", 0.2768, 0.6784, 0.0073], ["O", "4e", 0.295, 0.0699, 0.0619], ["O", "4e", 0.294, 0.0891, 0.3565], ["O", "4e", 0.3172, 0.0487, 0.543], ["O", "4e", 0.4698, 0.1073, 0.9132], ["O", "4e", 0.4709, 0.7074, 0.2332], ["O", "4e", 0.4866, 0.5245, 0.7476]], "relaxed_in": "r²SCAN", "starting_structure": "a calculated one from the Materials Project"}, "values": {"sites": {"Na1": {"Vzz_1e21_V_per_m2": -0.4, "asymmetry": 0.61, "Vzz_axis": "towards a neighbouring O", "isotope": "23Na", "quadrupole_coupling_size_MHz": 0.999, "highest_NQR_line_MHz": 0.53}, "Na2": {"Vzz_1e21_V_per_m2": 0.95, "asymmetry": 0.16, "Vzz_axis": "at 80° to its shortest bond (to O)", "isotope": "23Na", "quadrupole_coupling_size_MHz": 2.38, "highest_NQR_line_MHz": 1.19}, "W1": {"Vzz_1e21_V_per_m2": -24.9, "asymmetry": 0.44}, "W2": {"Vzz_1e21_V_per_m2": -26.2, "asymmetry": 0.61}, "P1": {"Vzz_1e21_V_per_m2": -1.45, "asymmetry": 0.34}, "P2": {"Vzz_1e21_V_per_m2": -1.84, "asymmetry": 0.35}, "O1": {"Vzz_1e21_V_per_m2": 4.22, "asymmetry": 0.1, "isotope": "17O", "quadrupole_coupling_size_MHz": 2.62, "highest_NQR_line_MHz": 0.783}, "O2": {"Vzz_1e21_V_per_m2": 10.8, "asymmetry": 0.15, "isotope": "17O", "quadrupole_coupling_size_MHz": 6.68, "highest_NQR_line_MHz": 1.99}, "O3": {"Vzz_1e21_V_per_m2": 5.32, "asymmetry": 0.22, "isotope": "17O", "quadrupole_coupling_size_MHz": 3.29, "highest_NQR_line_MHz": 0.978}, "O4": {"Vzz_1e21_V_per_m2": 10.5, "asymmetry": 0.28, "isotope": "17O", "quadrupole_coupling_size_MHz": 6.53, "highest_NQR_line_MHz": 1.93}, "O5": {"Vzz_1e21_V_per_m2": 9.35, "asymmetry": 0.07, "isotope": "17O", "quadrupole_coupling_size_MHz": 5.79, "highest_NQR_line_MHz": 1.73}, "O6": {"Vzz_1e21_V_per_m2": 5.23, "asymmetry": 0.14, "isotope": "17O", "quadrupole_coupling_size_MHz": 3.24, "highest_NQR_line_MHz": 0.968}, "O7": {"Vzz_1e21_V_per_m2": 9.24, "asymmetry": 0.21, "isotope": "17O", "quadrupole_coupling_size_MHz": 5.72, "highest_NQR_line_MHz": 1.7}, "O8": {"Vzz_1e21_V_per_m2": 10.3, "asymmetry": 0.16, "isotope": "17O", "quadrupole_coupling_size_MHz": 6.37, "highest_NQR_line_MHz": 1.9}, "O9": {"Vzz_1e21_V_per_m2": 10.0, "asymmetry": 0.19, "isotope": "17O", "quadrupole_coupling_size_MHz": 6.19, "highest_NQR_line_MHz": 1.84}, "O10": {"Vzz_1e21_V_per_m2": 10.8, "asymmetry": 0.22, "isotope": "17O", "quadrupole_coupling_size_MHz": 6.68, "highest_NQR_line_MHz": 1.98}, "O11": {"Vzz_1e21_V_per_m2": 4.01, "asymmetry": 0.18, "isotope": "17O", "quadrupole_coupling_size_MHz": 2.48, "highest_NQR_line_MHz": 0.74}, "O12": {"Vzz_1e21_V_per_m2": 9.8, "asymmetry": 0.06, "isotope": "17O", "quadrupole_coupling_size_MHz": 6.07, "highest_NQR_line_MHz": 1.82}}}, "ground_state": {"method": "r²SCAN", "program": "dft", "energy_above_hull_meV_per_atom": 0, "magnetic_order": "none"}, "run_times": {"this_property": ["r²SCAN single point with electric field gradients (72 atoms, 54 k-points): 40 s on 16 vCPUs (Intel Xeon)."]}}